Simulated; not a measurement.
{"material": "amorphous Ge₄₉Te₃₂Se₁₉", "family": "infrared chalcogenide glasses", "design": {"base": "Ge", "second": "Te", "second_percent": 32, "third": "Se", "third_percent": 19, "fourth": null, "fourth_percent": 0}, "nominal_atomic_percent": {"Ge": 49.0, "Se": 19.0, "Te": 32.0}, "method": "One cell of this glass, which learned potentials quenched from the melt and DFT then relaxed. One cell's values scatter about the glass's. The melts were cooled under a load, which was chosen to bring six trial glasses near their measured densities. So fast a quench leaves more disorder than a real glass has, and the composition may really crystallise or unmix. The cells were relaxed in r²SCAN+rVV10 at one k-point, without spin, first by VASP and then more tightly by our DFT code, which moved this cell's atoms by up to 0.13 Å. The density, the neighbours, the spectrum and HSE06's levels are our DFT code's, of the cells as it left them. The moduli, the formation energy and any dielectric constant are VASP's, of the cells as VASP had left them. A cell counts as relaxed if no force is over 0.15 eV/Å. A learned potential proposes how the ions follow a strain or a field, and directions in which it slides are pinned. That can leave one cell's modulus a fifth too high. The moduli are Voigt's averages, an upper bound. Neighbours are counted within 0.4 Å of the sum of their covalent radii but not across four-membered rings, and their means are over the atoms. The mean bond length averages each kind of bond's median. The formation energy is from the elements' crystals and molecules, whose runs had their own cutoff and k-meshes, with no correction. The electrons' responses are plain r²SCAN's. The spectrum is our DFT code's, of independent electrons on a 2×2×2 mesh, with the empty bands raised by HSE06's shift. Tauc's line is fitted where α is 100,000 to 400,000 per cm. The index is at 1550 nm, from that spectrum alone. The index leaves out the defects' absorption, below the Tauc gap or under 0.25 eV in r²SCAN. A nearly gapless cell's index can be a fifth from the others'. In plain r²SCAN this cell's gap is 0.53 eV at Γ, but 0.31 eV on the spectrum's mesh, so a gap at Γ overstates its band gap.", "check_against_measurements": {"summary": "Against measurements on chalcogenide films and glasses, this method's mean error, and its root-mean-square error in a change, were: density 3% low and 4% (32 cases, and 1 with no value); Young's modulus 14% low and 20% (32 cases); index 7% high and 11% (18 cases); dielectric constant κ 4% high and 24% (8 cases, and 2 with no value); Tauc gap 22% low and 29% (27 cases). Over amorphous materials of all sorts, they were 1% high and 2% for 50 bond lengths, and 1% high and 13% for 53 coordination numbers. Between like materials the Tauc gap did no better than predicting no change. There were too few cases to judge dielectric constant κ. No formation energy or thermal conductivity was compared. The check didn't have our DFT code's relaxation, spectra and levels, so the errors with those are untested.", "properties": {"density": {"bar": "met", "least_change_taken_as_resolved": "10%"}, "Young's modulus": {"bar": "missed, with an error in a change of 20%, against a bar of 13% and 44% for predicting no change", "least_change_taken_as_resolved": "22%"}, "refractive index": {"bar": "missed, with an error in a change of 11%, against a bar of 3.5% and 22% for predicting no change", "least_change_taken_as_resolved": "13%"}, "mean bond length": {"bar": "missed, with an error in a change of 2.7% among films, against a bar of 2% and 22% for predicting no change", "least_change_taken_as_resolved": "4%"}, "mean coordination number": {"bar": "missed, with an error in a change of 13% (15% among films), against a bar of 10% and 69% for predicting no change", "least_change_taken_as_resolved": "17%"}}, "failed": {"Tauc gap, between like materials": "an error in a change of 29%, against a bar of 9% and 24% for predicting no change"}}, "atoms_in_the_cell": {"Ge": 49, "Se": 19, "Te": 32}, "density_g_per_cm3": 5.197, "youngs_modulus_gpa": null, "mean_coordination": 2.96, "mean_bond_length_angstrom": 2.581, "formation_energy_ev_per_atom": -0.007, "refractive_index": 4.016, "tauc_gap_ev": 0.708, "bulk_modulus_gpa": null, "shear_modulus_gpa": null, "hse06_gap_between_levels_at_gamma_ev": 0.798, "failures": ["It gave no response to a field. As VASP had left it, its gap in r²SCAN is under 0.25 eV on the spectrum's finer mesh, which is too narrow for a finite field, and its response is left out."], "structure_from_the_learned_potential": {"cubic_cell_side_angstrom": 14.269, "positions_angstrom": {"Ge": [[13.269, 9.343, 9.345], [0.548, 10.054, 5.125], [4.148, 8.913, 6.505], [0.354, 6.791, 1.262], [4.836, 7.429, 3.204], [7.3, 11.575, 13.122], [8.266, 0.971, 12.981], [11.839, 12.909, 3.711], [12.473, 9.298, 12.783], [12.277, 6.04, 12.127], [11.984, 14.16, 11.803], [12.974, 3.653, 12.978], [0.993, 2.542, 6.567], [8.49, 9.639, 1.75], [9.925, 13.027, 2.108], [4.821, 3.786, 3.892], [1.283, 13.024, 3.428], [9.626, 7.229, 4.936], [5.826, 4.097, 8.151], [3.341, 12.262, 11.674], [2.233, 0.215, 11.94], [13.518, 11.408, 13.824], [13.496, 0.924, 6.098], [8.44, 11.185, 5.684], [5.856, 14.199, 13.294], [10.722, 6.465, 10.201], [9.393, 8.56, 10.617], [8.133, 3.846, 10.603], [0.939, 2.015, 10.767], [10.72, 5.182, 1.895], [3.474, 2.695, 0.166], [4.623, 6.664, 0.471], [11.403, 1.762, 7.127], [3.326, 11.631, 14.07], [10.493, 8.477, 6.939], [7.024, 6.412, 8.332], [2.212, 2.35, 8.692], [8.615, 0.848, 7.362], [2.658, 13.447, 1.31], [10.782, 12.107, 5.837], [4.768, 9.082, 10.826], [6.229, 13.903, 4.738], [4.812, 4.792, 11.68], [8.808, 3.284, 4.354], [2.752, 13.896, 6.235], [4.341, 12.233, 5.372], [1.318, 6.422, 5.767], [7.219, 6.76, 5.479], [9.685, 0.821, 0.759]], "Se": [[9.212, 3.177, 12.571], [7.02, 5.918, 11.006], [14.209, 4.651, 6.575], [12.129, 10.213, 6.534], [1.106, 3.873, 12.238], [10.027, 11.241, 0.509], [4.842, 7.667, 8.66], [7.28, 13.076, 6.886], [4.264, 1.588, 12.182], [6.354, 8.893, 4.722], [11.165, 7.489, 13.711], [6.573, 2.352, 9.704], [6.677, 5.629, 3.311], [1.229, 0.405, 14.098], [11.157, 10.165, 10.863], [9.837, 1.123, 5.128], [4.618, 11.116, 7.438], [12.084, 7.259, 8.367], [9.273, 2.967, 1.837]], "Te": [[10.597, 8.851, 3.167], [3.868, 5.884, 5.398], [1.456, 9.897, 0.028], [2.994, 10.638, 3.772], [7.719, 12.051, 3.203], [5.808, 4.229, 0.025], [13.271, 4.369, 1.433], [13.824, 12.383, 11.212], [14.216, 7.746, 11.461], [9.82, 4.502, 8.752], [2.59, 1.794, 4.668], [3.325, 4.653, 8.845], [11.057, 5.033, 4.668], [3.818, 0.368, 8.536], [2.291, 10.459, 10.22], [7.631, 8.914, 12.489], [13.602, 11.273, 2.697], [5.426, 10.324, 0.428], [12.179, 0.642, 0.054], [4.741, 0.732, 1.788], [2.569, 5.341, 1.625], [10.871, 13.524, 8.054], [12.646, 1.922, 10.236], [14.178, 7.576, 3.912], [3.483, 7.08, 12.266], [0.371, 12.989, 6.938], [5.812, 12.516, 10.891], [1.357, 8.405, 7.463], [13.257, 0.84, 3.474], [9.459, 13.616, 11.317], [8.475, 9.441, 8.313], [6.173, 2.625, 6.001]]}}, "structure_relaxed_by_dft": {"cubic_cell_side_angstrom": 14.295, "positions_angstrom": {"Ge": [[13.328, 9.397, 9.297], [0.468, 10.031, 5.055], [4.212, 8.877, 6.842], [0.053, 6.761, 1.213], [5.159, 7.234, 3.012], [7.479, 11.719, 13.146], [8.311, 1.024, 12.915], [11.867, 12.948, 3.64], [12.622, 9.362, 12.747], [12.34, 6.106, 12.137], [12.067, 14.201, 11.784], [12.914, 3.674, 12.937], [1.01, 2.601, 6.567], [8.41, 9.645, 1.728], [9.937, 13.028, 2.043], [4.94, 3.666, 4.008], [1.377, 12.976, 3.401], [9.614, 7.255, 4.938], [5.804, 4.268, 8.372], [3.331, 12.304, 11.648], [2.147, 0.201, 11.898], [13.645, 11.456, 13.832], [13.522, 0.947, 6.154], [8.417, 11.117, 5.549], [5.906, 14.215, 13.238], [10.767, 6.554, 10.224], [9.48, 8.684, 10.595], [8.229, 3.931, 10.677], [0.96, 2.12, 10.765], [10.37, 5.064, 1.798], [3.452, 2.467, 0.193], [4.141, 6.223, 0.782], [11.345, 1.613, 7.207], [3.353, 11.597, 14.008], [10.629, 8.441, 6.892], [7.05, 6.566, 8.647], [2.257, 2.5, 8.689], [8.694, 0.63, 7.509], [2.712, 13.383, 1.272], [10.768, 12.046, 5.696], [4.801, 9.318, 11.233], [6.287, 13.867, 4.839], [4.902, 4.78, 11.905], [8.581, 3.035, 4.326], [2.844, 13.991, 6.199], [4.373, 12.196, 5.373], [1.311, 6.483, 5.681], [7.177, 6.987, 5.521], [9.742, 0.754, 0.641]], "Se": [[9.395, 3.221, 12.577], [7.12, 5.988, 11.218], [14.19, 4.667, 6.321], [12.206, 10.208, 6.385], [1.062, 3.917, 12.339], [10.027, 11.236, 0.461], [4.91, 7.903, 9.107], [7.288, 12.916, 6.913], [4.259, 1.589, 12.195], [6.371, 8.968, 4.214], [11.3, 7.624, 13.744], [6.604, 2.463, 9.865], [6.925, 5.588, 3.403], [1.327, 0.496, 14.163], [11.301, 10.259, 10.823], [9.737, 0.987, 5.194], [4.401, 11.195, 7.538], [12.196, 7.291, 8.372], [9.141, 2.782, 1.786]], "Te": [[10.533, 8.89, 3.126], [3.89, 5.979, 5.159], [1.492, 9.83, 0.011], [2.974, 10.675, 3.732], [7.675, 12.14, 3.089], [5.789, 4.258, 0.243], [12.996, 4.376, 1.372], [13.967, 12.462, 11.228], [0.023, 7.748, 11.335], [9.791, 4.639, 8.731], [2.608, 1.879, 4.641], [3.26, 4.858, 8.891], [10.735, 4.869, 4.59], [3.862, 0.493, 8.516], [2.274, 10.399, 10.317], [7.735, 9.077, 12.511], [13.655, 11.281, 2.666], [5.53, 10.418, 0.407], [12.259, 0.651, 0.013], [4.83, 0.613, 1.782], [2.071, 5.051, 1.771], [10.93, 13.335, 7.983], [12.71, 1.896, 10.155], [13.994, 7.572, 3.938], [3.556, 7.098, 12.664], [0.466, 13.053, 6.895], [5.83, 12.548, 10.887], [1.52, 8.371, 7.49], [13.179, 0.919, 3.53], [9.521, 13.687, 11.251], [8.631, 9.511, 8.22], [6.267, 2.822, 6.227]]}}, "structure_as_vasp_had_left_it": {"cubic_cell_side_angstrom": 14.301, "positions_angstrom": {"Ge": [[13.348, 9.395, 9.303], [0.467, 10.039, 5.068], [4.227, 8.899, 6.86], [0.058, 6.767, 1.208], [5.155, 7.329, 3.034], [7.53, 11.712, 13.179], [8.316, 1.014, 12.899], [11.863, 12.942, 3.622], [12.622, 9.349, 12.755], [12.34, 6.088, 12.137], [12.076, 14.182, 11.782], [12.919, 3.652, 12.938], [1.012, 2.611, 6.557], [8.337, 9.621, 1.816], [9.924, 13.022, 2.027], [4.943, 3.714, 3.989], [1.372, 12.984, 3.409], [9.632, 7.24, 4.951], [5.808, 4.271, 8.368], [3.34, 12.308, 11.646], [2.147, 0.196, 11.898], [13.648, 11.45, 13.839], [13.526, 0.958, 6.14], [8.394, 11.139, 5.567], [5.91, 14.208, 13.223], [10.77, 6.546, 10.218], [9.484, 8.679, 10.593], [8.241, 3.922, 10.663], [0.956, 2.114, 10.762], [10.383, 5.063, 1.786], [3.446, 2.469, 0.196], [4.159, 6.246, 0.788], [11.352, 1.631, 7.198], [3.362, 11.603, 14.013], [10.648, 8.441, 6.894], [7.063, 6.57, 8.65], [2.254, 2.507, 8.687], [8.698, 0.654, 7.508], [2.719, 13.388, 1.279], [10.764, 12.053, 5.693], [4.821, 9.319, 11.273], [6.28, 13.897, 4.85], [4.915, 4.763, 11.911], [8.57, 3.041, 4.31], [2.836, 14.01, 6.195], [4.369, 12.212, 5.38], [1.314, 6.496, 5.685], [7.202, 6.976, 5.559], [9.738, 0.746, 0.626]], "Se": [[9.433, 3.195, 12.544], [7.137, 5.976, 11.23], [14.196, 4.683, 6.334], [12.212, 10.221, 6.39], [1.061, 3.914, 12.336], [9.968, 11.204, 0.466], [4.926, 7.918, 9.128], [7.276, 12.944, 6.934], [4.257, 1.59, 12.198], [6.428, 9.017, 4.32], [11.289, 7.608, 13.742], [6.607, 2.454, 9.857], [6.914, 5.641, 3.402], [1.327, 0.491, 14.168], [11.305, 10.258, 10.83], [9.732, 0.994, 5.181], [4.386, 11.224, 7.555], [12.213, 7.286, 8.372], [9.144, 2.779, 1.769]], "Te": [[10.521, 8.879, 3.124], [3.899, 6.016, 5.175], [1.501, 9.828, 0.017], [2.981, 10.669, 3.744], [7.658, 12.16, 3.095], [5.794, 4.262, 0.259], [13.015, 4.372, 1.37], [13.989, 12.445, 11.224], [0.024, 7.732, 11.342], [9.788, 4.643, 8.704], [2.614, 1.896, 4.626], [3.266, 4.864, 8.915], [10.746, 4.853, 4.584], [3.861, 0.497, 8.516], [2.264, 10.402, 10.329], [7.727, 9.071, 12.508], [13.662, 11.277, 2.659], [5.536, 10.403, 0.413], [12.262, 0.638, 0.008], [4.832, 0.621, 1.791], [2.087, 5.062, 1.771], [10.932, 13.353, 7.979], [12.705, 1.889, 10.159], [14.002, 7.582, 3.937], [3.565, 7.089, 12.659], [0.456, 13.067, 6.898], [5.836, 12.567, 10.882], [1.518, 8.39, 7.495], [13.19, 0.909, 3.509], [9.525, 13.647, 11.262], [8.633, 9.507, 8.211], [6.261, 2.83, 6.209]]}}, "electronic_dielectric_constant": null, "notes_on_the_results": {"why_null": "Values of youngs_modulus_gpa, bulk_modulus_gpa and shear_modulus_gpa that aren't known to be sound are left out."}, "run_times": ["melt and quench on a learned NEP in LAMMPS, and an anneal on PET-MAD-S 1.6, 6 runs (100 atoms): 1,117 to 1,456 s each on 4 vCPUs (AMD EPYC).", "r²SCAN+rVV10 relaxation in our DFT code, 6 runs (100 atoms): 59 to 103 s each on 8 vCPUs (AMD EPYC).", "r²SCAN optical spectrum and HSE06 levels in our DFT code, 6 runs (100 atoms): 125 to 162 s each on 16 vCPUs (AMD EPYC)."]}